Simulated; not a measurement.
{"formula": "Rb3NdHo2Te6", "space_group": "C2/m", "property": "relaxed structure and formation energy", "method": {"name": "r²SCAN+rVV10", "program": "our DFT code"}, "notes": ["A learned potential took the relaxation's first steps, and DFT finished it. No distortion of lower symmetry was looked for, except any that an order of spins or orbitals brings, so the crystal may be unstable against one.", "The hull is built from a list of measured and predicted phases of these elements, in the same method. Most of those were relaxed by a learned potential and then loosely by DFT, which in a few left the potential's cell as it was.", "A label such as Rb1 counts that element's sites, in the structure's order.", "The formation energy is relative to bcc Rb, double hcp Nd, hcp Ho (taken without spin, though weak 5d moments would lower that metal by about 20 meV per atom in r²SCAN with 4f frozen) and trigonal Te.", "Our list of phases has no other structure of this formula, so none was compared.", "Nd and Ho are calculated as trivalent, with their 4f electrons held in the core, so those moments and levels are left out. Their PAW files are pslibrary's, regenerated with an added f projector that was set by agreement with VASP.", "Holding 4f in the core leaves false steps in formation energy from one lanthanide to the next. The energy above the hull mostly cancels these steps. A frozen 4f shell overstates the lanthanides' contraction. In our r²SCAN tests against measured cells, insulators' volumes were typically 2% too large with Pr or Nd and 1 to 2% too small with Dy to Tm, against 0.5% too large with Y, La or Lu.", "The gap in r²SCAN+rVV10 is typically 20 to 30% too narrow, by our tests."], "values": {"formation_energy_eV_per_atom": -1.649, "energy_above_hull_meV_per_atom": 3, "band_gap_eV": 1.57, "gap_is_direct": false, "least_direct_gap_eV": 2.15, "density_g_per_cm3": 5.57, "volume_Å3_per_atom": 37.15, "magnetic_order_without_4f_moments": "none", "dimensions_of_bonding": 3, "is_polar": false, "nearest_neighbours_Å": {"Ho–Te": 3.09, "Nd–Te": 3.17, "Rb–Te": 3.57}, "neighbours": {"Rb1": "6 Te (2 at 3.57 and 4 at 3.64 Å) [RbTe₆ octahedron, angles 76 to 104°]", "Rb2": "6 Te (2 at 3.59, 2 at 3.62 and 2 at 3.64 Å) [RbTe₆ octahedron, angles 76 to 105°]", "Nd": "6 Te (2 at 3.17 and 4 at 3.18 Å) [NdTe₆ octahedron, angles 86 to 94°]", "Ho": "6 Te at 3.09 Å [HoTe₆ octahedron, angles 86 to 92°]", "Te1": "2 Ho at 3.09 Å, 1 Nd at 3.17 Å and 3 Rb (1 at 3.57 and 2 at 3.62 Å)", "Te2": "2 Ho at 3.09 Å, 1 Nd at 3.18 Å and 3 Rb (1 at 3.59 and 2 at 3.64 Å)"}, "lowest_mixture_of_other_formulas": [{"formula": "RbHoTe2", "space_group": "R-3m", "share_of_atoms": 0.667, "formation_energy_eV_per_atom": -1.641, "structure_is_by_analogy": true}, {"formula": "RbNdTe2", "space_group": "R-3m", "share_of_atoms": 0.333, "formation_energy_eV_per_atom": -1.672, "structure_is_from": "the Materials Project"}], "energy_above_that_mixture_meV_per_atom": 3}, "structure": {"cell": {"a": 7.811, "b": 13.529, "c": 8.831, "beta": 107.16}, "sites": [["Rb", "2a", 0, 0, 0], ["Rb", "4g", 0, 0.3363, 0], ["Nd", "2d", 0, 0.5, 0.5], ["Ho", "4h", 0, 0.1671, 0.5], ["Te", "4i", 0.2252, 0, 0.7022], ["Te", "8j", 0.239, 0.329, 0.7035]], "relaxed_in": "r²SCAN+rVV10", "before_relaxation": {"source": "a calculated one from the Alexandria database", "space_group": "C2/m", "cell": {"a": 7.895, "b": 13.676, "c": 8.955, "beta": 107.1}, "sites": [["Rb", "2a", 0, 0, 0], ["Rb", "4g", 0, 0.3355, 0], ["Nd", "2d", 0, 0.5, 0.5], ["Ho", "4h", 0, 0.1669, 0.5], ["Te", "4i", 0.2249, 0, 0.7], ["Te", "8j", 0.2378, 0.3292, 0.7007]]}}, "notes_on_the_results": {"notes": ["Through its 6 Te, Nd shares edges with 6 Ho. Through its 6 Te, Ho shares edges with 3 Nd and 3 Ho. That count leaves out Rb.", "No moments survive from a start with parallel spins.", "The band gap is indirect, from Γ to the zone-boundary point k = (0, 1, 0). The least direct gap lies at a point near k = (0, 0.89, 0). The calculation leaves out spin–orbit coupling, which may narrow its gap. In our tests on 257 tellurides, it took 0.2 eV off the gap in the median, and up to 0.6. Here k is in the reciprocal axes of the conventional cell.", "A further run with spin–orbit coupling gave no result, since in it the electrons did not reach self-consistency."], "on_the_method": {"known_error": "On compounds with a large volume per atom in our tests, it missed measured formation enthalpies by 0.06 eV per atom and volumes by 1.7% on average. Its competing phases and elements may have used any of our builds. Put on one zero, their energies agreed within 0.13 meV per atom in nine of ten, but about one magnetic run in fifty ended in another state."}}, "run_times": {"relaxation_and_ground_state": ["The learned potential PET-OMat, first guess at the structure, which DFT may not use (12 atoms): 6 s on 4 vCPUs (Intel Xeon).", "Our DFT code, r²SCAN+rVV10 single point (12 atoms, 3×3×3 k-mesh, spin-polarised): 66 s on 4 vCPUs (Intel Xeon).", "Our DFT code, r²SCAN+rVV10 relaxation, 2 runs (12 atoms): 9 s (3×3×3 k-mesh, 5 steps) and 10 s (100 k-points, 2 steps) on 16 vCPUs.", "Our DFT code, r²SCAN+rVV10 single point with band energies, 3 runs (12 atoms, 3×3×3 k-mesh): from 8 s (bands at 43 k-points) to 15 s (bands at 66 k-points) on 16 vCPUs, summing to 33 s.", "Our DFT code, r²SCAN+rVV10 single point with band energies (12 atoms, 3×3×3 k-mesh, bands at 9 k-points): 23 s on 4 vCPUs (Intel Xeon)."]}}